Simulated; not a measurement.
{"formula": "YMn4S8", "space_group": "R-3m", "property": "relaxed structure and formation energy", "method": {"name": "r²SCAN", "program": "dft", "known_error": "On magnetic metals in our tests, it missed measured formation enthalpies by 0.08 eV per atom and volumes by 2% on average. Its competing phases and elements may have used any of our builds. Put on one zero, their energies agreed within 0.13 meV per atom in nine of ten, but about one magnetic run in fifty ended in another state."}, "notes": ["A learned potential took the relaxation's first steps, and DFT finished it. No distortion of lower symmetry was looked for, except any that an order of spins or orbitals brings, so the crystal may be unstable against one.", "The hull is built from a list of measured and predicted phases of these elements, in the same method. Most of those were relaxed by a learned potential and then loosely by DFT, which in a few left the potential's cell as it was.", "In our tests the cohesive energies of 22 transition metals missed by 0.4 eV per atom on average, and a compound carries its elements' errors in proportion.", "The states at the Fermi level are averaged over about 0.1 eV.", "A label such as Mn1 counts that element's sites, in the structure's order.", "Our list of phases has no other structure of this formula, so none was compared.", "Without a U, r²SCAN can turn an insulating sulfide or selenide with moments into a metal, as r²SCAN did GaV₄S₈ in our tests, though most such metals had no gap in HSE06 either.", "r²SCAN can give a metal moments that are too large, or that the real one lacks, and can choose the wrong order."], "caution": "Some of these results are doubtful; see the notes after them.", "values": {"formation_energy_eV_per_atom": -1.106, "energy_above_hull_meV_per_atom": 66, "cohesive_energy_eV_per_atom": 4.23, "band_gap_eV": 0.0, "states_at_fermi_level_per_eV_per_atom": 0.46, "unenhanced_sommerfeld_coefficient_mJ_per_K2_per_mol_of_atoms": 1.08, "density_g_per_cm3": 3.44, "volume_Å3_per_atom": 20.97, "magnetic_order": "ferrimagnetic", "kind_of_order_is_decided_in_this_method": false, "net_moment_μB_per_formula_unit": 5.05, "dimensions_of_bonding": 3, "is_polar": false, "nearest_neighbours_Å": {"Mn–S": 2.4, "Y–S": 2.7}, "neighbours": {"Y": "6 S at 2.70 Å [YS₆ octahedron, angles 79 to 101°]", "Mn1": "6 S at 2.48 Å [MnS₆ octahedron, angles 87 to 93°]", "Mn2": "6 S (2 at 2.40 and 4 at 2.41 Å) [MnS₆ octahedron, angles 86 to 94°]", "S1": "3 Mn at 2.40 Å", "S2": "3 Mn (2 at 2.41 and 1 at 2.48 Å) and 1 Y at 2.70 Å"}, "shortest_distances_of_other_pairs_Å": {"Mn–Mn": 3.52, "Y–Mn": 3.77}, "lowest_mixture_of_other_formulas": [{"formula": "MnS2", "space_group": "P-3m1", "share_of_atoms": 0.577, "formation_energy_eV_per_atom": -0.782, "structure_is_by_analogy": true}, {"formula": "MnS", "space_group": "F-43m", "share_of_atoms": 0.231, "formation_energy_eV_per_atom": -1.12, "structure_is_from": "the Materials Project"}, {"formula": "Y2S3", "space_group": "Ia-3", "share_of_atoms": 0.192, "formation_energy_eV_per_atom": -2.408, "structure_is_by_analogy": true}], "energy_above_that_mixture_meV_per_atom": 66}, "structure": {"cell": {"a": 7.036, "c": 19.077}, "sites": [["Y", "3a", 0, 0, 0], ["Mn", "3b", 0, 0, 0.5], ["Mn", "9d", 0.5, 0, 0.5], ["S", "6c", 0, 0, 0.234], ["S", "18h", 0.1623, 0.8377, 0.0964]], "relaxed_in": "r²SCAN", "before_relaxation": {"source": "a calculated one from the Alexandria database", "space_group": "R-3m", "cell": {"a": 6.9, "c": 19.292}, "sites": [["Y", "3a", 0, 0, 0], ["Mn", "3b", 0, 0, 0.5], ["Mn", "9d", 0.5, 0, 0.5], ["S", "6c", 0, 0, 0.2322], ["S", "18h", 0.1627, 0.8373, 0.098]]}}, "notes_on_the_results": {"notes": ["Through its 6 S, Y shares edges with 6 Mn, and corners with 6 Mn. Through its 6 S, Mn1 shares edges with 6 Mn, and corners with 6 Y. Through its 6 S, Mn2 shares edges with 2 Y and 6 Mn.", "The formation energy is relative to hcp Y (ferromagnetic in r²SCAN, unlike the real metal; the moments lower that metal by about 40 meV per Y atom), antiferromagnetic δ-Mn (lower in r²SCAN than its usual form) and orthorhombic S₈.", "The MnS in the mixture lies 45 meV per atom below its usual form, which is in space group Fm-3m (COD 9008675).", "The Y₂S₃ in the mixture lies 9 meV per atom below a measured form, which is in space group P2_1/m (COD 4030479).", "The magnetic order is undecided, since the lowest states are too close to rank with confidence.", "The Mn ions lie on a symmetry axis and, by a rough count from the net moment, may have their d level partly filled, and no run started from a Jahn–Teller distortion that alternates from ion to ion. So r²SCAN could have missed a gap that needs such a distortion, or an order of the orbitals or charges."]}, "run_times": {"relaxation_and_ground_state": ["The learned potential PET-OMat, first guess at the structure, which DFT may not use (13 atoms): 9 s on 4 vCPUs (AMD EPYC).", "r²SCAN single point (13 atoms, 50 k-points, spin-polarised): 9 s on 4 vCPUs (AMD EPYC).", "r²SCAN single point, 12 runs (spin-polarised): from 5 s (13 atoms, 200 k-points, light settings) to 44 s (26 atoms, 100 k-points, light settings) on 16 vCPUs (AMD EPYC), summing to 3.0 min.", "r²SCAN relaxation, 3 runs (13 atoms, spin-polarised): from 12 s (162 k-points, 5 steps) to 37 s (162 k-points, 8 steps) on 16 vCPUs (AMD EPYC), summing to 64 s.", "r²SCAN single point with band energies, 2 runs (13 atoms, 7×7×7 k-mesh, spin-polarised): 10 s (bands at 8 k-points) and 17 s (bands at 94 k-points) on 16 vCPUs (AMD EPYC).", "Together these used 73 vCPU-minutes."]}}